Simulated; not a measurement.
{"formula": "RbMnVCl6", "space_group": "C2", "property": "relaxed structure and formation energy", "method": {"name": "r²SCAN+U+rVV10 (U = 1.7 eV on Mn and 1 eV on V)", "program": "dft", "known_error": "On oxides and halides with a U in our tests, it missed measured formation enthalpies by 0.03 eV per atom and volumes by 2% on average. Its competing phases and elements may have used any of our builds. Put on one zero, their energies agreed within 0.13 meV per atom in nine of ten, but about one magnetic run in fifty ended in another state."}, "notes": ["A learned potential took the relaxation's first steps, and DFT finished it. No distortion of lower symmetry was looked for, except any that an order of spins or orbitals brings, so the crystal may be unstable against one.", "The hull is built from a list of measured and predicted phases of these elements, in the same method. Most of those were relaxed by a learned potential and then loosely by DFT, which in a few left the potential's cell as it was.", "The energies of the metals with a U, and of O₂, F₂ and Cl₂, each have a shift that is fitted to measured formation enthalpies.", "A label such as Cl1 counts that element's sites, in the structure's order.", "The crystal's structure is within 0.1 Å of space group P312.", "The formation energy is relative to bcc Rb, Mn's fitted energy, V's fitted energy and Cl₂'s fitted energy.", "Our list of phases has no other structure of this formula, so none was compared.", "In our tests on five chlorides and bromides, the gap in r²SCAN with a U was up to 1.5 eV too narrow.", "r²SCAN+U+rVV10 can choose the wrong magnetic order, or give one to a crystal that really has none.", "With a U, an order of the d orbitals can distort a crystal far more than it really does."], "caution": "Some of these results are doubtful; see the notes after them.", "structure": {"cell": {"a": 6.4, "b": 11.09, "c": 7.186, "beta": 90.35}, "sites": [["Rb", "2a", 0, 0, 0], ["Mn", "2b", 0, 0.3331, 0.5], ["V", "2b", 0, 0.6674, 0.5], ["Cl", "4c", 0.125, 0.5075, 0.6969], ["Cl", "4c", 0.1727, 0.8105, 0.6947], ["Cl", "4c", 0.1951, 0.1795, 0.6931]], "relaxed_in": "r²SCAN+U+rVV10 (U = 1.7 eV on Mn and 1 eV on V)", "before_relaxation": {"source": "a calculated one from the Alexandria database", "space_group": "P312", "cell": {"a": 6.461, "c": 7.361}, "sites": [["Rb", "1a", 0, 0, 0], ["Mn", "1d", "1/3", "2/3", 0.5], ["V", "1f", "2/3", "1/3", 0.5], ["Cl", "6l", 0.3801, 0.0143, 0.3115]]}}, "values": {"formation_energy_eV_per_atom": -1.721, "energy_above_hull_meV_per_atom": 25, "band_gap_eV": 1.37, "gap_is_direct": false, "least_direct_gap_eV": 1.39, "density_g_per_cm3": 2.63, "volume_Å3_per_atom": 28.33, "magnetic_order": "ferromagnetic", "kind_of_order_is_decided_in_this_method": false, "net_moment_μB_per_formula_unit": 7.0, "dimensions_of_bonding": 3, "is_polar": false, "nearest_neighbours_Å": {"V–Cl": 2.38, "Mn–Cl": 2.52, "Rb–Cl": 3.23}, "neighbours": {"Rb": "6 Cl (4 at 3.23 and 2 at 3.24 Å) [RbCl₆ octahedron, angles 79 to 104°]", "Mn": "6 Cl (4 at 2.52 and 2 at 2.54 Å) [MnCl₆ octahedron, angles 80 to 97°]", "V": "6 Cl (2 at 2.38, 2 at 2.40 and 2 at 2.41 Å) [VCl₆ octahedron, angles 85 to 96°]", "Cl1": "1 V at 2.40 Å, 1 Mn at 2.52 Å (V–Cl–Mn 98°) and 1 Rb at 3.23 Å", "Cl2": "1 V at 2.38 Å, 1 Mn at 2.54 Å (V–Cl–Mn 97°) and 1 Rb at 3.24 Å", "Cl3": "1 V at 2.41 Å, 1 Mn at 2.52 Å (V–Cl–Mn 97°) and 1 Rb at 3.23 Å"}, "shortest_distances_of_other_pairs_Å": {"Mn–V": 3.69}, "lowest_mixture_of_other_formulas": [{"formula": "Rb3V2Cl9", "space_group": "P6_3/mmc", "share_of_atoms": 0.518, "formation_energy_eV_per_atom": -1.888, "structure_is_by_analogy": true}, {"formula": "MnCl2", "space_group": "R-3m", "share_of_atoms": 0.333, "formation_energy_eV_per_atom": -1.635, "structure_is_from": "the Materials Project"}, {"formula": "VCl3", "space_group": "P-1", "share_of_atoms": 0.148, "formation_energy_eV_per_atom": -1.498, "structure_is_from": "the Materials Project"}], "energy_above_that_mixture_meV_per_atom": 25}, "notes_on_the_results": {"notes": ["The crystal's relaxation began in space group P312 with 9 atoms in the primitive cell, and didn't keep that symmetry.", "Through its 6 Cl, Mn shares edges with 3 V. Through its 6 Cl, V shares edges with 3 Mn. That count leaves out Rb.", "The magnetic order is undecided, since the lowest states are too close to rank with confidence.", "Occupations of the d shells' natural orbitals, out of 1 for each spin, with U = 1.7 eV on Mn and 1 eV on V: Mn, majority 1.00 × 3, 0.99 × 2 and minority 0.10, 0.09, 0.03 × 2, 0.02; V, majority 0.99 × 2, 0.29, 0.27, 0.14 and minority 0.23 × 2, 0.09, 0.06 × 2.", "The electrons with a U may settle in several states, and this is the lowest that a search found in this cell. The orbitals with a U have less symmetry than the starting structure, and the atoms were free to follow.", "The band gap is indirect, from the zone-boundary point k = (0, 0, 0.5) to the zone-boundary point k = (0, 1, 0). Both edges of the gap belong to the majority spin. The least direct gap within one spin lies at the zone-boundary point k = (0, 1, 0.5). Here k is in the reciprocal axes of the conventional cell."]}, "run_times": {"relaxation_and_ground_state": ["The learned potential PET-OMat, first guess at the structure, which DFT may not use (9 atoms): 14 s on 4 vCPUs (AMD EPYC).", "r²SCAN+U+rVV10 single point (9 atoms, 4×4×4 k-mesh, spin-polarised): 45 s on 4 vCPUs (Intel Xeon).", "r²SCAN+U+rVV10 search for the lowest filling of the orbitals, 3 runs (9 atoms, 12 k-points, spin-polarised, light settings): 31 s to 3.0 min each on 4 vCPUs (Intel Xeon), summing to 6.3 min.", "r²SCAN+U+rVV10 single point, 21 runs (spin-polarised): from 14 s (9 atoms, 3×3×3 k-mesh, light settings) to 44 s (9 atoms, 4×4×4 k-mesh) on 4 vCPUs (Intel Xeon), summing to 9.0 min.", "r²SCAN+U+rVV10 single point, 5 runs (spin-polarised, light settings): from 6 s (18 atoms, 12 k-points) to 24 s (36 atoms, 8 k-points) on 16 vCPUs, summing to 63 s.", "r²SCAN+U+rVV10 relaxation, 6 runs (spin-polarised): from 15 s (9 atoms, 32 k-points, 7 steps) to 56 s (18 atoms, 80 k-points, 2 steps) on 16 vCPUs, summing to 3.0 min.", "r²SCAN+U+rVV10 single point with band energies, 2 runs (9 atoms, 160 k-points, spin-polarised): 9 s (bands at 15 k-points) and 36 s (bands at 89 k-points) on 16 vCPUs.", "Together these used 2.4 vCPU-hours."]}}